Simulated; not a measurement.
{"formula": "Ca2GeSi", "space_group": "Amm2", "property": "electric field gradients and quadrupole couplings", "method": {"name": "r²SCAN", "program": "dft", "known_error": "In our tests on 74 crystals, 83 quadrupole couplings of various elements lay typically 10% from the measured ones, and within 25% four times in five, though small ones can be far off."}, "notes": ["The gradients are for atoms at rest. Vzz is the tensor's principal value of largest size. A coupling is the size of eQVzz/h, for the isotope's tabulated quadrupole moment Q (Stone, IAEA, INDC(NDS)-0833, 2021). A site's number counts its element's sites in the structure's order."], "caution": "Some of these results are doubtful; see the notes after them.", "structure": {"cell": {"a": 3.953, "b": 4.554, "c": 10.729}, "sites": [["Ca", "2a", 0, 0, 0], ["Ca", "2b", 0.5, 0, 0.2746], ["Ge", "2a", 0, 0, 0.7093], ["Si", "2b", 0.5, 0, 0.565]], "relaxed_in": "r²SCAN", "starting_structure": "a calculated one from the Open Quantum Materials Database"}, "values": {"sites": {"Ca1": {"Vzz_1e21_V_per_m2": -0.99, "asymmetry": 0.21, "Vzz_axis": "along a", "isotope": "43Ca", "quadrupole_coupling_size_MHz": 0.979, "highest_NQR_line_MHz": 0.209}, "Ca2": {"Vzz_1e21_V_per_m2": -0.71, "asymmetry": 0.55, "Vzz_axis": "along a", "isotope": "43Ca", "quadrupole_coupling_size_MHz": 0.7, "highest_NQR_line_MHz": 0.145}, "Ge": {"Vzz_1e21_V_per_m2": -9.57, "asymmetry": 0.72, "isotope": "73Ge", "quadrupole_coupling_size_MHz": 45.4, "highest_NQR_line_MHz": 7.23}, "Si": {"Vzz_1e21_V_per_m2": -3.9, "asymmetry": 0.8}}}, "ground_state": {"method": "r²SCAN", "program": "dft", "energy_above_hull_meV_per_atom": 6, "magnetic_order": "none"}, "notes_on_the_results": {"notes": ["At Ge and Si, a coarser mesh of k-points may change the gradient by up to a quarter, or by 0.04 × 10²¹ V/m² where it is small.", "Where the asymmetry is near 1, Vzz's sign and axis say little."]}, "run_times": {"this_property": ["r²SCAN single point with electric field gradients, 2 runs (4 atoms): 14 s (4,320 k-points) and 27 s (10,164 k-points) on 16 vCPUs (AMD EPYC)."]}}